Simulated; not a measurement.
{"formula": "Cu3NbSe2S2", "space_group": "Cmm2", "property": "point defect", "of": {"defect": "Nb vacancy"}, "method": {"name": "HSE06 supercell at one k-point, with the atoms held where r²SCAN left them after a search in PBEsol, and corrected for its size", "program": "VASP 6.6.1, with our DFT code for the band gap and the permittivities, and pydefect 0.10.1 for the correction"}, "notes": ["Charges from +1 to −5 were calculated, in a supercell of 48 atoms whose images lie 9.8 Å apart. There, at one mean-value k-point, away from Γ, VASP relaxed 49 defect structures with PBEsol, and then, with r²SCAN, the best at each charge that the defect held. A relaxation stops, often at its first step in the second functional, once it is predicted to gain under 4 meV more in the first or 8 meV in the second, and that gain is counted. One that runs out of steps may have up to 50 meV left. The size correction (after Kumagai and Oba) uses a static permittivity of 6.8 to 6.9 by axis.", "The remaining notes are on the crystal's structure and ground state.", "r²SCAN puts Cu's and Ag's filled d levels too high, so such a compound's gap is typically 0.6 to 1.1 eV too narrow, and can close."], "caution": "Some of these results are doubtful; see the notes after them.", "values": {"host_band_gap_eV": 2.32, "stable_charges": [0, -1, -2], "further_charges_may_be_stable": true, "transition_levels": [{"charges": "0/-1", "above_valence_band_eV": 0.77, "below_conduction_band_eV": 1.55}, {"charges": "-1/-2", "above_valence_band_eV": 1.52, "below_conduction_band_eV": 0.8}]}, "structure": {"cell": {"a": 7.763, "b": 8.004, "c": 5.568}, "sites": [["Cu", "2a", 0, 0, 0], ["Cu", "4c", 0.25, 0.25, 0.4815], ["Nb", "2a", 0, 0, 0.4952], ["Se", "4d", 0.2585, 0, 0.7445], ["S", "4e", 0, 0.2344, 0.2519]], "relaxed_in": "r²SCAN", "starting_structure": "a calculated one from the Materials Project"}, "ground_state": {"method": "r²SCAN", "program": "our DFT code", "energy_above_hull_meV_per_atom": 0, "magnetic_order": "none"}, "notes_on_the_results": {"notes": ["VASP then ran HSE06 on five of the defect's structures and on the perfect cell, with the atoms held. Those are the states that were stable in r²SCAN or might become so, and the hybrid hasn't tested any other charge. The valence-band top is the perfect cell's highest level, moved by r²SCAN's step from its k-point to the true top, and the gap of 2.3 eV is HSE06's by our DFT code.", "As the Fermi level rises through the gap, the defect's charge goes from 0 to −1, then −2. (0/−1) lies 0.77 eV above the valence-band top and 1.55 eV below the conduction-band bottom. (−1/−2) lies 1.52 eV above the valence-band top and 0.80 eV below the conduction-band bottom. No positive state was found to be stable in the gap (though the crossing (+1/0) lies only 0.13 eV inside the valence band).", "Counting from the valence-band top, the study from r²SCAN's energies, in the same gap, has (+1/0) at 0.43 eV; (0/−1) at 1.05 eV; (−1/−2) at 1.67 eV.", "At a charge of −2, with three unpaired electrons and 71% of the atoms' spin on one Cu, two Se and two S, one Cu atom nearby moves 2.5 Å, into the empty site, and then has 2 S at 2.22 Å and 2 Se at 2.51 Å. At a charge of −1, with two unpaired electrons and 55% of the atoms' spin on two Se and one Cu, its 2 nearest S (at first 2.31 Å away) move about 0.05 Å inwards, its 2 nearest Se (at first 2.44 Å away) move about 0.15 Å inwards, and its 6 nearest Cu (at first 2.76 to 2.81 Å away) move about 0.15 Å inwards. At a charge of 0, with one unpaired electron, its 2 nearest S (at first 2.31 Å away) move about 0.1 Å inwards, its 2 nearest Se (at first 2.44 Å away) move about 0.15 Å inwards, and its 6 nearest Cu (at first 2.76 to 2.81 Å away) move about 0.15 Å inwards.", "At a charge of −3 or above, the vacancy's holes can bond the anions around it in many ways. So further starting structures brought those anions together, or moved one towards the empty site. The most promising new structures, if any, were also relaxed in r²SCAN, and count where it finds them clearly lower. A still lower one isn't ruled out. Not every starting structure settled in the search for a distortion that traps a hole at a charge of −3, so a lower state at a charge of −2 may have been missed.", "Each charge's spin was chosen at a k-point that splits degenerate levels, and in PBEsol unless another came close there, so a higher one may be the true one. At a charge of −2 it has in effect become Cu on Nb's site beside a vacancy of Cu. No barrier to that change was calculated, so a plain vacancy may persist, with other levels. Only the nearest neighbours are listed, so longer bonds may be left out.", "The study in r²SCAN has these doubts, which the hybrid hasn't tested. With the Fermi level at the conduction-band bottom, Cu on Nb's site and a distant vacancy of Cu together cost 1.4 eV less, so there this vacancy may turn into such a pair."], "on_the_method": {"known_error": "This sort of defect wasn't checked systematically, but donors' levels deeper than 0.1 eV were 0.3 eV from measured ones on average, and anion vacancies' 0.5 eV."}}, "run_times": {"this_property": ["Our DFT code, r²SCAN single point (8 atoms, 48 k-points): 9 s on 4 vCPUs (AMD EPYC).", "Our DFT code, HSE06 single point with band energies (8 atoms, 54 k-points, bands at 7 k-points): 76 s on 16 vCPUs (AMD EPYC).", "Our DFT code, r²SCAN single point with band energies (8 atoms, 108 k-points, bands at 4 k-points): 10 s on 4 vCPUs (AMD EPYC).", "Our DFT code, r²SCAN DFPT Γ-point phonons, permittivity and Born charges with their ground state (8 atoms, 96 k-points, further k-points of its own for the field's response): 42 s on 16 vCPUs (AMD EPYC).", "pydefect, finite-size charge corrections, 64 runs: 1 to 3 s each on 4 vCPUs, summing to 2.4 min.", "Its runs, timed or not, include those on the perfect crystal, and the semilocal search for the defect's structures."]}}